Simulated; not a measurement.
{"formula": "Ca3ZnSn2", "space_group": "Pnma", "property": "band gap", "method": {"name": "HSE06, without phonons or spin–orbit coupling", "program": "dft", "known_error": "In our tests HSE06 closed several narrow gaps, of up to 0.3 eV, and an optical one of 0.75 eV. A zero can also be false where the real crystal has a lower symmetry."}, "caution": "The crystal's structure or ground state is in some doubt; see the notes after the results.", "structure": {"cell": {"a": 12.458, "b": 4.508, "c": 12.421}, "sites": [["Ca", "4c", 0.0549, 0.25, 0.1205], ["Ca", "4c", 0.2115, 0.25, 0.8016], ["Ca", "4c", 0.3758, 0.25, 0.0581], ["Zn", "4c", 0.129, 0.25, 0.3693], ["Sn", "4c", 0.3071, 0.25, 0.4931], ["Sn", "4c", 0.4774, 0.25, 0.8138]], "relaxed_in": "r²SCAN", "starting_structure": "a calculated one from the Alexandria database"}, "values": {"band_gap_eV": 0.0}, "ground_state": {"method": "r²SCAN", "program": "dft", "energy_above_hull_meV_per_atom": 33, "band_gap_eV": 0.0, "band_gap_with_spin_orbit_eV": 0.0, "magnetic_order": "ferromagnetic", "kind_of_order_is_decided_in_this_method": false}, "notes_on_the_results": {"notes": ["Neither spin has a gap at the Fermi level in HSE06.", "The remaining notes are on the crystal's structure and ground state.", "The magnetic order is undecided, since a rougher run with opposed spins, which are slight within the atomic spheres, ended near or below parallel spins and wasn't followed up. DFT often gives a metal weak moments that the real one lacks, so this one's may not be real."]}, "run_times": {"this_property": ["HSE06 single point with band energies (24 atoms, 12 k-points, bands at 7 k-points, spin-polarised): 2.5 min on 32 vCPUs (Intel Xeon)."]}}